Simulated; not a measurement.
{"material": "amorphous Si₇₉Ca₂₁ oxynitride with 32% N", "family": "silicate glasses and oxynitrides", "design": {"base": "Si", "second": "Ca", "second_percent": 21, "third": null, "third_percent": 0, "fourth": null, "fourth_percent": 0, "nitrogen": 32}, "nominal_atomic_percent": {"Ca": 8.26, "N": 19.42, "O": 41.26, "Si": 31.06}, "method": "One cell of this glass, which learned potentials quenched from the melt and DFT then relaxed. One cell's values scatter about the glass's. Springs kept the hot anions from pairing. So fast a quench leaves more disorder than a real glass has, and the composition may really crystallise or unmix. VASP then calculated the cells in r²SCAN+rVV10 at one k-point, without spin. A learned potential proposes how the ions follow a strain or a field, and directions in which it slides are pinned. That can leave one cell's modulus a fifth too high. The moduli are Voigt's averages, an upper bound. Neighbours are counted within 1.32 times the cation's usual distance to its three nearest anions, and their means are over the cations. The mean bond length averages each kind of bond's median. The formation energy is from the elements' crystals and molecules, with no correction. The electrons' responses are plain r²SCAN's. The spectrum is of independent electrons on a finer mesh, with the empty bands raised by HSE06's shift. Tauc's line is fitted where α is 30,000 to 200,000 per cm, and no gap is given where it ends well below the cells' lowest transitions. The index is at 633 nm, from ε∞ in a finite field, with that spectrum's dispersion.", "check_against_measurements": {"summary": "Against measurements on dense films and bulk glasses of oxides and oxynitrides, this method's mean error, and its root-mean-square error in a change, were: density 1% low and 5% (45 cases); Young's modulus 18% low and 21% (29 cases); index 1% high and 3% (34 cases); dielectric constant κ 3% low and 37% (76 cases); Tauc gap 13% low and 23% (31 cases, and 1 with no value). Over amorphous materials of all sorts, they were 1% high and 2% for 50 bond lengths, and 1% high and 13% for 53 coordination numbers. No formation energy or thermal conductivity was compared.", "properties": {"density": {"bar": "met", "least_change_taken_as_resolved": "12%"}, "Young's modulus": {"bar": "missed, with an error in a change of 21% (23% among films), against a bar of 11% and 64% for predicting no change", "least_change_taken_as_resolved": "26%"}, "refractive index": {"bar": "missed, with an error in a change of 4.1% among films, against a bar of 3.5% and 19% for predicting no change", "least_change_taken_as_resolved": "7%"}, "dielectric constant κ": {"bar": "missed, with an error in a change of 37% (45% among films), against a bar of 15% and 90% for predicting no change", "least_change_taken_as_resolved": "57%"}, "Tauc gap": {"bar": "missed, with an error in a change of 23%, against a bar of 9% and 39% for predicting no change", "least_change_taken_as_resolved": "26%"}, "mean bond length": {"bar": "missed, with an error in a change of 2.7% among films, against a bar of 2% and 22% for predicting no change", "least_change_taken_as_resolved": "4%"}, "mean coordination number": {"bar": "missed, with an error in a change of 13% (15% among films), against a bar of 10% and 69% for predicting no change", "least_change_taken_as_resolved": "17%"}}}, "atoms_in_the_cell": {"Ca": 8, "N": 20, "O": 42, "Si": 32}, "density_g_per_cm3": 2.772, "youngs_modulus_gpa": 115.044, "mean_coordination": 4.425, "mean_bond_length_angstrom": 1.902, "formation_energy_ev_per_atom": -2.38, "bulk_modulus_gpa": 67.908, "shear_modulus_gpa": 47.24, "failures": [], "structure_from_the_learned_potential": {"cubic_cell_side_angstrom": 10.944, "positions_angstrom": {"Ca": [[10.355, 1.244, 0.077], [8.606, 3.791, 2.109], [10.557, 5.412, 6.18], [6.854, 9.047, 7.544], [0.858, 1.479, 5.279], [5.37, 1.661, 0.755], [5.259, 6.494, 2.143], [4.134, 2.722, 6.456]], "N": [[4.582, 10.215, 0.915], [2.069, 10.941, 10.823], [6.568, 4.825, 2.413], [4.008, 1.519, 9.257], [6.539, 8.33, 0.91], [9.162, 6.381, 4.241], [8.941, 8.347, 10.305], [7.687, 6.402, 9.441], [2.255, 3.681, 2.712], [2.38, 8.559, 5.42], [9.48, 3.714, 10.629], [6.502, 6.958, 5.57], [1.446, 7.315, 7.314], [2.209, 9.557, 2.564], [1.727, 5.655, 5.022], [5.191, 4.388, 5.021], [5.942, 1.129, 5.383], [6.85, 8.288, 3.565], [9.372, 7.78, 7.558], [10.735, 6.273, 9.482]], "O": [[10.53, 10.443, 3.208], [0.029, 9.59, 6.109], [9.962, 6.591, 1.348], [5.213, 5.501, 9.982], [0.117, 4.021, 8.41], [2.931, 2.025, 4.665], [5.46, 9.353, 5.805], [8.486, 8.849, 5.407], [5.903, 5.204, 7.517], [1.123, 1.949, 9.517], [8.714, 0.789, 4.533], [3.942, 0.221, 6.891], [2.613, 6.004, 9.358], [3.069, 1.11, 2.134], [2.937, 2.787, 0.274], [6.027, 8.495, 9.574], [8.133, 2.092, 6.61], [8.859, 10.5, 7.389], [4.266, 7.981, 3.789], [1.005, 4.44, 0.138], [7.378, 2.942, 4.078], [4.906, 2.703, 2.889], [0.243, 3.504, 4.814], [9.643, 1.622, 2.108], [1.606, 10.036, 8.008], [7.411, 2.249, 0.409], [0.086, 9.121, 0.97], [4.027, 6.526, 6.337], [0.179, 5.157, 2.868], [6.12, 10.898, 8.391], [3.853, 9.699, 9.176], [0.311, 7.846, 3.274], [10.571, 1.563, 7.368], [4.072, 7.602, 0.098], [3.365, 5.321, 0.863], [3.9, 10.528, 4.288], [8.888, 8.594, 2.081], [7.729, 10.706, 2.332], [7.084, 3.728, 9.17], [1.954, 2.598, 7.047], [1.591, 8.314, 9.87], [8.731, 1.577, 9.182]], "Si": [[0.763, 2.565, 8.04], [10.731, 4.589, 9.994], [2.476, 6.817, 5.903], [9.128, 0.415, 3.01], [5.998, 3.856, 3.624], [7.376, 9.104, 2.208], [5.092, 8.916, 0.012], [6.5, 5.214, 9.002], [9.286, 7.132, 9.063], [2.625, 1.584, 10.137], [2.243, 9.754, 9.509], [9.504, 9.148, 6.636], [5.433, 5.67, 6.021], [3.015, 10.608, 1.388], [1.395, 8.965, 6.756], [9.758, 8.112, 0.816], [7.45, 1.699, 5.141], [3.322, 2.367, 3.174], [8.122, 2.89, 10.088], [4.865, 10.897, 5.555], [1.227, 4.46, 3.938], [8.981, 1.181, 7.621], [7.96, 7.44, 4.658], [10.295, 6.537, 3.008], [3.088, 9.161, 4.001], [3.797, 6.112, 10.443], [1.33, 6.957, 8.984], [4.566, 0.168, 8.452], [2.288, 4.079, 1.05], [7.3, 7.812, 10.392], [0.524, 9.269, 2.552], [5.631, 8.171, 4.709]]}}, "structure_relaxed_by_dft": {"cubic_cell_side_angstrom": 10.916, "positions_angstrom": {"Ca": [[10.351, 1.212, 0.122], [8.568, 3.79, 2.122], [10.525, 5.388, 6.135], [6.845, 8.975, 7.496], [0.803, 1.464, 5.241], [5.351, 1.676, 0.802], [5.244, 6.485, 2.112], [4.102, 2.694, 6.455]], "N": [[4.59, 10.198, 0.91], [2.071, 10.916, 10.801], [6.52, 4.802, 2.383], [3.996, 1.499, 9.212], [6.521, 8.345, 0.872], [9.149, 6.341, 4.175], [8.926, 8.345, 10.24], [7.678, 6.375, 9.42], [2.249, 3.646, 2.713], [2.376, 8.555, 5.406], [9.445, 3.702, 10.638], [6.505, 6.924, 5.543], [1.458, 7.314, 7.305], [2.207, 9.539, 2.551], [1.731, 5.639, 5.024], [5.15, 4.374, 5.018], [5.921, 1.135, 5.369], [6.814, 8.238, 3.522], [9.335, 7.738, 7.499], [10.714, 6.245, 9.445]], "O": [[10.507, 10.444, 3.258], [0.037, 9.588, 6.096], [9.988, 6.636, 1.306], [5.208, 5.474, 9.976], [0.072, 3.989, 8.391], [2.894, 1.978, 4.671], [5.46, 9.312, 5.773], [8.494, 8.822, 5.331], [5.909, 5.187, 7.505], [1.112, 1.94, 9.503], [8.708, 0.825, 4.573], [3.927, 0.181, 6.866], [2.618, 5.971, 9.319], [3.065, 1.114, 2.123], [2.951, 2.789, 0.262], [6.006, 8.441, 9.506], [8.081, 2.103, 6.646], [8.817, 10.455, 7.351], [4.234, 7.928, 3.771], [1.005, 4.425, 0.137], [7.368, 2.983, 4.114], [4.898, 2.671, 2.924], [0.218, 3.51, 4.78], [9.619, 1.631, 2.133], [1.608, 10.024, 8.009], [7.401, 2.195, 0.44], [0.055, 9.215, 0.967], [4.037, 6.545, 6.327], [0.242, 5.178, 2.821], [6.117, 10.832, 8.346], [3.857, 9.649, 9.185], [0.313, 7.856, 3.257], [10.529, 1.535, 7.345], [4.056, 7.584, 0.095], [3.347, 5.313, 0.873], [3.925, 10.489, 4.247], [8.846, 8.61, 2.049], [7.681, 10.703, 2.395], [7.062, 3.693, 9.171], [1.929, 2.59, 7.022], [1.574, 8.286, 9.864], [8.718, 1.541, 9.189]], "Si": [[0.739, 2.544, 8.023], [10.69, 4.571, 9.981], [2.477, 6.812, 5.896], [9.097, 0.432, 3.046], [5.967, 3.858, 3.617], [7.328, 9.105, 2.192], [5.06, 8.911, 10.872], [6.495, 5.188, 8.996], [9.27, 7.106, 9.018], [2.626, 1.58, 10.107], [2.231, 9.728, 9.509], [9.481, 9.115, 6.587], [5.424, 5.655, 6.014], [3.027, 10.583, 1.382], [1.402, 8.96, 6.748], [9.736, 8.156, 0.786], [7.426, 1.727, 5.162], [3.312, 2.342, 3.189], [8.104, 2.856, 10.094], [4.864, 10.853, 5.533], [1.236, 4.456, 3.924], [8.941, 1.158, 7.62], [7.95, 7.404, 4.602], [10.298, 6.536, 2.963], [3.083, 9.136, 3.983], [3.788, 6.091, 10.42], [1.33, 6.93, 8.965], [4.562, 0.149, 8.423], [2.28, 4.062, 1.055], [7.287, 7.8, 10.351], [0.521, 9.288, 2.554], [5.61, 8.119, 4.68]]}}, "run_times": ["melt and quench on the learned potential PET-MAD-S 1.6, 6 runs (102 to 104 atoms): 4,209 to 10,156 s each on 4 vCPUs (AMD EPYC, Intel Xeon).", "r²SCAN+rVV10 relaxation in VASP, 6 runs (102 to 104 atoms): 443 to 1,367 s each on 16 vCPUs (AMD EPYC, Intel Xeon).", "r²SCAN response to a field in VASP, 4 runs (102 to 104 atoms): 739 to 1,281 s each on 16 vCPUs (AMD EPYC, Intel Xeon).", "r²SCAN+rVV10 force constants in VASP, 4 runs (102 to 104 atoms): 474 to 710 s each on 16 vCPUs (AMD EPYC, Intel Xeon).", "r²SCAN+rVV10 elastic constants in VASP, 6 runs (102 to 104 atoms): 681 to 1,133 s each on 16 vCPUs (AMD EPYC, Intel Xeon).", "HSE06 levels in VASP, 4 runs (102 to 104 atoms): 100 to 192 s each on 16 vCPUs (AMD EPYC, Intel Xeon).", "r²SCAN optical spectrum in VASP, 4 runs (102 to 104 atoms): 403 to 828 s each on 16 vCPUs (AMD EPYC, Intel Xeon)."]}